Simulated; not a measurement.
{"formula": "C8H24O4P2S", "space_group": "P4_2/nmc", "property": "band gap under pressure", "method": {"name": "r²SCAN+rVV10, from cells of slightly less and more volume with the shape and atoms relaxed, at 0 K", "program": "dft", "known_error": "In our tests of r²SCAN on nine mostly stiff crystals without moments, the gap's dE/d ln V was on average 1.0 eV from the measured one and its dE/dP 7 meV per GPa, though a soft crystal's error per GPa can be many times that."}, "notes": ["Its molecules, chains or layers are only weakly bound to one another, so the modulus, and any slope per GPa, is rough.", "The remaining notes are on the crystal's structure and ground state.", "In a crystal of molecules, the gap in r²SCAN+rVV10 was typically 35 to 45% narrower than by G₀W₀ in our tests."], "caution": "Some of these results are doubtful; see the notes after them.", "values": {"gap_slope_with_pressure_meV_per_GPa": 156, "gap_slope_with_log_volume_eV": -2.8, "least_direct_gap_slope_with_log_volume_eV": -2.79, "hydrostatic_bulk_modulus_GPa": 18.0}, "structure": {"origin_choice": 2, "cell": {"a": 7.274, "c": 12.026}, "sites": [["C", "8g", 0.25, 0.0579, 0.501], ["C", "8g", 0.25, 0.0483, 0.8233], ["H", "8g", 0.25, 0.0922, 0.7369], ["H", "8g", 0.25, 0.5718, 0.4553], ["H", "16h", 0.0312, 0.6264, 0.6605], ["H", "16h", 0.0731, 0.1277, 0.0532], ["P", "4d", 0.25, 0.25, 0.409], ["O", "8g", 0.25, 0.5824, 0.1784], ["S", "2a", 0.75, 0.25, 0.75]], "relaxed_in": "r²SCAN+rVV10", "starting_structure": "a measured one from the Crystallography Open Database"}, "ground_state": {"method": "r²SCAN+rVV10", "program": "dft", "energy_above_hull_meV_per_atom": 119, "band_gap_eV": 4.62, "magnetic_order": "none"}, "notes_on_the_results": {"notes": ["With 2% less and more volume (steps of 0.02 in ln V), and the shape and atoms relaxed, the pressure changes by +0.38 and −0.34 GPa, which is a bulk modulus of 18.0 GPa. Each 1% of volume changes a by 0.41% and c by 0.18%.", "The r²SCAN+rVV10 gap changes by +56 meV when squeezed and by −56 meV when stretched, so dE/d ln V is −2.80 eV and dE/dP is 155.6 meV per GPa.", "The gap stays direct, so the least direct gap has nearly the same slope.", "A small strain leads to a lower energy, so the structure may be unstable, and these results are for it with its symmetry kept.", "The remaining notes are on the crystal's structure and ground state.", "Its volume ends 6% smaller than in the measured structure from which it began. The calculation leaves out thermal and zero-point expansion."]}, "run_times": {"this_property": ["r²SCAN+rVV10 relaxation in a fixed cell, 5 runs (78 atoms, 75 k-points): from 9 s (2 steps) to 22 s (6 steps) on 16 vCPUs, summing to 75 s.", "r²SCAN+rVV10 single point with band energies, 3 runs (78 atoms, bands at 21 k-points): from 8 s to 13 s (both of those: 16 k-points) on 16 vCPUs (AMD EPYC), summing to 33 s.", "Together these used 29 vCPU-minutes."]}}